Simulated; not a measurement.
{"series": "Adsorption of H2O on bixbyite In₂O₃(111), beyond DFT", "what_changes": "how the surface is ended", "about": "These values are gathered from the members' own records, and the series may have further members that aren't given here. A pair of members is compared in the methods that have both. The methods disagree on it if two put it in opposite orders, each by more than any stated margin, and it's otherwise too close to tell if one is within that margin. Signs are counted likewise. A percentage is null where the mean size is within the margin. Agreement between methods doesn't show that they're right.", "quantities": [{"quantity": "adsorption energy, in eV", "methods_and_checks": ["Plane-wave PAW DFT, with one adsorbate in a periodic slab's cell. A learned potential proposed the poses, r²SCAN+rVV10 relaxed the best, and the other functionals took its lowest structure, which they relaxed again on metals and left as it was elsewhere, so another form may be lower in them. Each value is for the lowest structure found in which the adsorbate stays whole, counted from the clean slab and the free adsorbate, and is negative for binding. A member that reacted in every start, or in effect in its lowest structure, is missing. Reactions weren't searched for and no barrier was calculated, so a member with no remark on a lower product may be only metastable too. Members can also differ in their cell, as each one's coverage shows, and unlike surfaces in their slab's thickness and in how fully they're ended. The methods beyond DFT are single points on r²SCAN+rVV10's structures. The RPA takes the whole slab and PBEsol's orbitals, and rSE adds renormalised single excitations. A CCSD(T)-corrected value is RPA+rSE's on the slab, or failing that r²SCAN+rVV10's, plus CCSD(T)'s difference from it on a capped cluster."], "members": [{"member": "bare bixbyite In₂O₃(111)", "note": "0.6 per nm²; O bonded to the surface's In at 2.35 Å, hydrogen-bonded; in RPA+rSE its class passed our check against measurements", "RPA+rSE": -0.88, "RPA": -0.8, "r²SCAN+rVV10": -1.0, "rev-vdW-DF2": -0.83, "RPBE-D3": -0.68, "HSE06-D3": -0.92, "ωB97M-V": -0.95}, {"member": "fluorinated bixbyite In₂O₃(111), with 3.4 bridging F per nm²", "note": "0.6 per nm²; O bonded to the surface's In at 2.25 Å, hydrogen-bonded; in r²SCAN+rVV10 its class is unchecked against measurements; in RPA+rSE its class is unchecked against measurements", "RPA+rSE": -1.12, "RPA": -1.03, "r²SCAN+rVV10": -1.23, "rev-vdW-DF2": -1.05, "RPBE-D3": -0.88, "HSE06-D3": -1.15, "ωB97M-V": -1.16}, {"member": "hydroxylated bixbyite In₂O₃(111), with 3.4 bridging OH per nm²", "note": "0.6 per nm²; O bonded to the surface's In at 2.26 Å, hydrogen-bonded; in r²SCAN+rVV10 its class is unchecked against measurements; in RPA+rSE its class is unchecked against measurements", "RPA+rSE": -1.05, "RPA": -0.93, "r²SCAN+rVV10": -1.15, "rev-vdW-DF2": -0.98, "RPBE-D3": -0.84, "HSE06-D3": -1.07, "ωB97M-V": -1.07}], "agreement": {"margin": 0.05, "all methods": {"on_each_member's_sign": {"agree": 3, "disagree": 0}, "on_each_pair's_order": {"agree": 2, "disagree": 0, "too_close_to_tell": 1}}, "RPA against RPA+rSE": {"on_each_member's_sign": {"agree": 3, "disagree": 0}, "on_each_pair's_order": {"agree": 3, "disagree": 0}, "mean_difference": 0.0967, "mean_absolute_difference_as_percent_of_the_mean_size": 9.5, "mean_absolute_difference_in_changes_between_members_as_percent_of_their_mean_size": 16.7}, "r²SCAN+rVV10 against RPA+rSE": {"on_each_member's_sign": {"agree": 3, "disagree": 0}, "on_each_pair's_order": {"agree": 3, "disagree": 0}, "mean_difference": -0.11, "mean_absolute_difference_as_percent_of_the_mean_size": 10.8, "mean_absolute_difference_in_changes_between_members_as_percent_of_their_mean_size": 8.3}, "rev-vdW-DF2 against RPA+rSE": {"on_each_member's_sign": {"agree": 3, "disagree": 0}, "on_each_pair's_order": {"agree": 3, "disagree": 0}, "mean_difference": 0.0633, "mean_absolute_difference_as_percent_of_the_mean_size": 6.2, "mean_absolute_difference_in_changes_between_members_as_percent_of_their_mean_size": 8.3}, "RPBE-D3 against RPA+rSE": {"on_each_member's_sign": {"agree": 3, "disagree": 0}, "on_each_pair's_order": {"agree": 2, "disagree": 0, "too_close_to_tell": 1}, "mean_difference": 0.217, "mean_absolute_difference_as_percent_of_the_mean_size": 21.3, "mean_absolute_difference_in_changes_between_members_as_percent_of_their_mean_size": 16.7}, "HSE06-D3 against RPA+rSE": {"on_each_member's_sign": {"agree": 3, "disagree": 0}, "on_each_pair's_order": {"agree": 3, "disagree": 0}, "mean_difference": -0.03, "mean_absolute_difference_as_percent_of_the_mean_size": 3.0, "mean_absolute_difference_in_changes_between_members_as_percent_of_their_mean_size": 8.3}, "ωB97M-V against RPA+rSE": {"on_each_member's_sign": {"agree": 3, "disagree": 0}, "on_each_pair's_order": {"agree": 3, "disagree": 0}, "mean_difference": -0.0433, "mean_absolute_difference_as_percent_of_the_mean_size": 4.3, "mean_absolute_difference_in_changes_between_members_as_percent_of_their_mean_size": 20.8}}}]}